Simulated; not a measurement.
{"formula": "YCo4Al", "space_group": "P-6m2", "property": "magnetic moments under pressure", "method": {"name": "r²SCAN, from cells of slightly less and more volume with the shape and atoms relaxed, at 0 K", "program": "dft", "known_error": "In our tests of r²SCAN on three strongly magnetic metals, the net moment's fall with pressure was within 12% of the measured one in two of them, but three times too small in YFe₂, and in 29 crystals whose d ln m/d ln V was 1 or more, another meta-GGA found no magnetic order in half, and typically differed by a factor of two in the rest."}, "notes": ["The remaining notes are on the crystal's structure and ground state.", "r²SCAN puts the magnetic metals Cr, Fe and Co too low in energy beside many of their compounds, so one that has been made can seem unstable, most of all where that element is among its competing phases.", "r²SCAN can give a metal moments that are too large, or that the real one lacks, and can choose the wrong order."], "values": {"log_moment_slope_with_log_volume": 0.88, "hydrostatic_bulk_modulus_GPa": 135}, "structure": {"cell": {"a": 5.041, "c": 3.885}, "sites": [["Y", "1a", 0, 0, 0], ["Co", "1c", "1/3", "2/3", 0], ["Co", "3k", 0.497, 0.503, 0.5], ["Al", "1e", "2/3", "1/3", 0]], "relaxed_in": "r²SCAN", "starting_structure": "a calculated one from the Materials Project"}, "ground_state": {"method": "r²SCAN", "program": "dft", "energy_above_hull_meV_per_atom": 76, "magnetic_order": "ferromagnetic"}, "notes_on_the_results": {"notes": ["With 2% less and more volume (steps of 0.02 in ln V), and the shape and atoms relaxed, in the same magnetic order, the pressure changes by +2.82 and −2.58 GPa, which is a bulk modulus of 135 GPa. Each 1% of volume changes a by 0.36% and c by 0.27%.", "The integral of the spin density's size, which is 1.33 μB per atom, changes by −1.78% when squeezed and by +1.74% when stretched, so d ln m/d ln V is 0.88. The net moment changes by −0.085 and +0.081 μB per formula unit."]}, "run_times": {"this_property": ["r²SCAN relaxation in a fixed cell, 5 runs (6 atoms, 1,300 k-points, spin-polarised): from 15 s (1 step) to 36 s (3 steps) on 16 vCPUs (Intel Xeon), summing to 1.9 min."]}}